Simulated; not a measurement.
{"formula": "La2Mg4IrPt", "space_group": "Amm2", "property": "relaxed structure and formation energy", "method": {"name": "r²SCAN", "program": "our DFT code", "known_error": "On alloys and other crystals with few anions or none in our tests, it missed measured formation enthalpies by 0.05 eV per atom and volumes by 1.5% on average. Its competing phases and elements may have used any of our builds. Put on one zero, their energies agreed within 0.13 meV per atom in nine of ten, but about one magnetic run in fifty ended in another state."}, "notes": ["A learned potential took the relaxation's first steps, and DFT finished it. No distortion of lower symmetry was looked for, except any that an order of spins or orbitals brings, so the crystal may be unstable against one.", "The values with spin–orbit coupling rest on a further run, with no atom moved. All the others leave it out. In our tests on six compounds, our DFT code and VASP differed by 0.01 eV per atom on average in the coupling's effect on the formation energy.", "The hull is built from a list of measured and predicted phases of these elements, in the same method. Most of those were relaxed by a learned potential and then loosely by DFT, which in a few left the potential's cell as it was.", "In our tests the cohesive energies of 22 transition metals missed by 0.4 eV per atom on average, and a compound carries its elements' errors in proportion.", "The states at the Fermi level are averaged over about 0.1 eV.", "A label such as La1 counts that element's sites, in the structure's order.", "The formation energy is relative to double hcp La, hcp Mg, fcc Ir and fcc Pt.", "Our list of phases has no other structure of this formula, so none was compared."], "structure": {"cell": {"a": 8.397, "b": 4.238, "c": 10.427}, "sites": [["La", "2a", 0, 0, 0], ["La", "2b", 0.5, 0, 0.1245], ["Mg", "4c", 0.1916, 0, 0.7207], ["Mg", "4c", 0.3028, 0, 0.4055], ["Ir", "2a", 0, 0, 0.2897], ["Pt", "2b", 0.5, 0, 0.8368]], "relaxed_in": "r²SCAN", "before_relaxation": {"source": "a calculated one from the Open Quantum Materials Database", "space_group": "Amm2", "cell": {"a": 8.396, "b": 4.252, "c": 10.418}, "sites": [["La", "2a", 0, 0, 0], ["La", "2b", 0.5, 0, 0.1254], ["Mg", "4c", 0.1923, 0, 0.7194], ["Mg", "4c", 0.3025, 0, 0.4082], ["Ir", "2a", 0, 0, 0.2906], ["Pt", "2b", 0.5, 0, 0.8369]]}}, "values": {"formation_energy_eV_per_atom": -0.626, "energy_above_hull_meV_per_atom": 1, "cohesive_energy_eV_per_atom": 4.06, "band_gap_eV": 0.0, "states_at_fermi_level_per_eV_per_atom": 0.58, "unenhanced_sommerfeld_coefficient_mJ_per_K2_per_mol_of_atoms": 1.37, "density_g_per_cm3": 6.82, "volume_Å3_per_atom": 23.2, "magnetic_order": "none", "formation_energy_with_spin_orbit_eV_per_atom": -0.61, "band_gap_with_spin_orbit_eV": 0.0, "states_at_fermi_level_with_spin_orbit_per_eV_per_atom": 0.58, "dimensions_of_bonding": 3, "is_polar": true, "nearest_neighbours_Å": {"Mg–Ir": 2.76, "Mg–Pt": 2.78, "La–Pt": 3.0, "La–Ir": 3.02}, "neighbours": {"La1": "3 Ir (1 at 3.02 and 2 at 3.05 Å) and 10 Mg (2 at 3.33, 4 at 3.45 and 4 at 3.52 Å)", "La2": "3 Pt (1 at 3.00 and 2 at 3.06 Å) and 10 Mg (2 at 3.37, 4 at 3.49 and 4 at 3.53 Å)", "Mg1": "2 Ir at 2.76 Å, 1 Pt at 2.86 Å, 4 Mg (2 at 3.01, 1 at 3.22 and 1 at 3.42 Å) and 5 La (1 at 3.33, 2 at 3.49 and 2 at 3.52 Å)", "Mg2": "2 Pt at 2.78 Å, 1 Ir at 2.81 Å, 4 Mg (2 at 3.01, 1 at 3.31 and 1 at 3.42 Å) and 5 La (1 at 3.37, 2 at 3.45 and 2 at 3.53 Å)", "Ir": "6 Mg (4 at 2.76 and 2 at 2.81 Å) and 3 La (1 at 3.02 and 2 at 3.05 Å)", "Pt": "6 Mg (4 at 2.78 and 2 at 2.86 Å) and 3 La (1 at 3.00 and 2 at 3.06 Å)"}, "lowest_mixture_of_other_formulas": [{"formula": "LaMg2Pt", "space_group": "Cmcm", "share_of_atoms": 0.5, "formation_energy_eV_per_atom": -0.753, "structure_is_by_analogy": true}, {"formula": "LaMgIr", "space_group": "Pnma", "share_of_atoms": 0.348, "formation_energy_eV_per_atom": -0.655, "structure_is_from": "Alexandria"}, {"formula": "La2Mg17", "space_group": "P6_3/mmc", "share_of_atoms": 0.086, "formation_energy_eV_per_atom": -0.093, "structure_is_from": "the Materials Project"}, {"formula": "Mg44Ir7", "space_group": "F-43m", "share_of_atoms": 0.066, "formation_energy_eV_per_atom": -0.228, "structure_is_from": "the Materials Project"}], "energy_above_that_mixture_meV_per_atom": 1}, "notes_on_the_results": {"notes": ["The relaxed crystal is itself among the listed phases, one from OQMD.", "No lower state came from starting with parallel or opposed spins."]}, "run_times": {"relaxation_and_ground_state": ["The learned potential PET-MAD, first guess at the structure, which DFT may not use (8 atoms): 11 s on 4 vCPUs (AMD EPYC).", "Our DFT code, r²SCAN single point, 8 runs (8 atoms): from 14 s (240 k-points, light settings) to 35 s (240 k-points, spin-polarised, light settings) on 4 vCPUs (AMD EPYC), summing to 3.4 min.", "Our DFT code, r²SCAN single point, 4 runs (16 atoms, spin-polarised, light settings): from 22 s (120 k-points) to 37 s (150 k-points) on 16 vCPUs (AMD EPYC), summing to 1.8 min.", "Our DFT code, r²SCAN relaxation (8 atoms, 240 k-points, 6 steps): 15 s on 16 vCPUs (AMD EPYC).", "Our DFT code, r²SCAN single point with band energies (8 atoms, 240 k-points, bands at 204 k-points): 14 s on 16 vCPUs (AMD EPYC).", "Our DFT code, r²SCAN single point with density of states (8 atoms, 108 k-points, 864-point k-mesh for the density of states): 27 s on 4 vCPUs (AMD EPYC).", "Our DFT code, r²SCAN+SOC single point with density of states (8 atoms, 108 k-points, 864-point k-mesh for the density of states): 28 s on 16 vCPUs (AMD EPYC).", "Together these used 60 vCPU-minutes."]}}